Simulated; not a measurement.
{"formula": "Ti3Cu2O", "space_group": "P4_132", "property": "magnetic ground state among collinear orders", "method": {"name": "r²SCAN", "program": "dft", "known_error": "On metals with no moment on V to Ni or in an f shell in our tests, it told rightly whether a magnet has a net moment or is an antiferromagnet in 4 of 7, gave moments to 7 of 18 that have no magnetic order, and made weak magnets' moments several times too large. Its competing phases and elements may have used any of our builds. Put on one zero, their energies agreed within 0.13 meV per atom in nine of ten, but about one magnetic run in fifty ended in another state."}, "notes": ["The moments are spins alone, and a site's is that within a sphere whose radius is about 0.4 of its atom's shortest bond.", "r²SCAN binds monovalent Cu in oxides too weakly against divalent Cu and the metal, by about 0.1 eV for each Cu atom in our test against measurement. So it makes Cu₂O unstable against CuO and Cu, though the real one is stable."], "caution": "Some of these results are doubtful; see the notes after them.", "values": {"magnetic_order": "antiferromagnetic", "kind_of_order_is_decided_in_this_method": false, "net_moment_μB_per_formula_unit": 0.0, "site_moments_μB": {"Ti": [0.42, -0.42, 0.38, -0.38, 0.15, -0.15], "Cu": [0.03, -0.03]}, "list_of_orders": [{"order": "spins opposed in 3/4 of the Ti–Ti pairs at 2.77 Å, 3/4 at 4.12 Å and 3/4 at 4.82 Å (0.4 μB on only 5/6 of the Ti)", "energy_meV_per_magnetic_atom": -3.1}, {"order": "spins opposed in 2/3 of the Ti–Ti pairs at 2.77 Å, 2/3 at 4.12 Å and half at 4.82 Å", "energy_meV_per_magnetic_atom": -1.6}, {"order": "parallel spins", "energy_meV_per_magnetic_atom": 0}, {"order": "spins opposed in half of the Ti–Ti pairs at 2.77 Å, half at 4.12 Å and 1/4 at 4.82 Å", "energy_meV_per_magnetic_atom": 2.7}, {"order": "spins opposed in all of the Ti–Ti pairs at 2.77 Å, all at 4.12 Å and none at 4.82 Å (0.4 μB on only 2/3 of the Ti)", "energy_meV_per_magnetic_atom": 3.6}]}, "structure": {"cell": {"a": 6.704}, "sites": [["Ti", "12d", 0.125, 0.2056, 0.4556], ["Cu", "8c", 0.0709, 0.0709, 0.0709], ["O", "4a", 0.375, 0.375, 0.375]], "relaxed_in": "r²SCAN", "starting_structure": "a calculated one from the Alexandria database"}, "ground_state": {"method": "r²SCAN", "program": "dft", "energy_above_hull_meV_per_atom": 38}, "notes_on_the_results": {"notes": ["By their coarse meshes of k-points, the list's energies can be several meV off.", "The magnetic order is undecided, since the lowest states are too close to rank with confidence. One of them has a net moment of 1.9 μB per formula unit, and the values are for another. Spins are opposed in 3/4 of the Ti–Ti pairs at 2.78 Å and in none at 2.83 Å. The pairs that O bridges at over 140° are Ti–O–Ti at 4.12 Å (159°), 2/3 opposed. DFT often gives a metal weak moments that the real one lacks, so this one's may not be real.", "This is the lowest state found from 28 collinear starts. The list's distances and energies, per magnetic atom, are from rougher runs with fewer k-points, on the structure relaxed from parallel spins. The order that ends lowest has 2/3 at 2.77 Å, 2/3 at 4.12 Å and 2/3 at 4.82 Å opposed. With the two compared states relaxed and with the full k-points, this state lies 3.7 meV per magnetic atom below parallel spins. The list leaves out further states, from +3.9 up. The atoms that count as magnetic here are 5/6 of the Ti.", "In its magnetic order, a distortion shifts atoms by up to 0.01 Å, which is averaged out in the structure that is given."]}}